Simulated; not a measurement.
{"formula": "C3H6F3O3SSe2", "space_group": "P-1", "property": "refractive index and optical absorption", "method": {"name": "r²SCAN+rVV10 by independent particles, moved to HSE06's gap, without excitons, local fields, phonons or spin–orbit coupling", "program": "dft", "known_error": "In our tests on three crystals of molecules or rare-gas atoms the refractive index was 6 to 9% too high, partly because their relaxed cells are denser than the measured ones."}, "notes": ["Local fields, which are strong in a molecule or a molecular ion, would lower the index most along its bonds, and can halve the birefringence, though they hardly changed a carbonate's.", "The onsets rest on HSE06's gap, which is too narrow in such crystals, and leave out excitons, which lower a real edge and so take back much of that error, or reverse it. In our two tests, that gap lay 0.3 and 0.4 eV above the measured edge of absorption.", "Coordinates of k are in the reciprocal axes of the conventional cell."], "caution": "The crystal's structure or ground state is in some doubt; see the notes after the results.", "values": {"refractive_index_at_long_wavelengths": 1.92, "electronic_permittivity": 3.7, "refractive_index_at_589_nm": 2.37, "refractive_index_at_589_nm_by_polarisation": {"at 45° from c": 1.71, "at 45° from a": 2.32, "at 9° from b": 3.01}, "birefringence_at_long_wavelengths": 0.391, "birefringence_at_589_nm": 1.3, "abbe_number": null, "onset_of_direct_absorption_at_1_per_μm_eV": 1.93, "onset_above_band_gap_eV": 0.0, "onset_of_direct_absorption_at_10_per_μm_eV": 2.13, "direct_absorption_at_589_nm_per_μm": 8.5, "efficiency_of_an_ideal_solar_cell_0.5_μm_thick_by_direct_absorption_percent": 24.3}, "structure": {"cell": {"a": 7.173, "b": 7.363, "c": 9.65, "alpha": 76.43, "beta": 75.63, "gamma": 64.36}, "sites": [["C", "2i", 0.0919, 0.4931, 0.2891], ["C", "2i", 0.1732, 0.7815, 0.7989], ["C", "2i", 0.3649, 0.8337, 0.4322], ["H", "2i", 0.0741, 0.4735, 0.6979], ["H", "2i", 0.0674, 0.8585, 0.7208], ["H", "2i", 0.1178, 0.6148, 0.3161], ["H", "2i", 0.1768, 0.3464, 0.3488], ["H", "2i", 0.2564, 0.8718, 0.8056], ["H", "2i", 0.2807, 0.6289, 0.7773], ["O", "2i", 0.2622, 0.8776, 0.1833], ["O", "2i", 0.3681, 0.3101, 0.792], ["O", "2i", 0.4691, 0.0596, 0.2026], ["Se", "2i", 0.0089, 0.2351, 0.0159], ["Se", "2i", 0.2219, 0.4669, 0.0878], ["S", "2i", 0.4406, 0.8697, 0.2335], ["F", "2i", 0.206, 1.0033, 0.4749], ["F", "2i", 0.3008, 0.6801, 0.4768], ["F", "2i", 0.4753, 0.208, 0.5015]], "relaxed_in": "r²SCAN+rVV10", "starting_structure": "a measured one from the Crystallography Open Database"}, "ground_state": {"method": "r²SCAN+rVV10", "program": "dft", "energy_above_hull_meV_per_atom": 272, "magnetic_order": "none"}, "notes_on_the_results": {"notes": ["Every transition is moved up by 0.43 eV, which makes the least direct gap 1.93 eV, as in HSE06. That is also its band gap.", "The transition across r²SCAN+rVV10's least direct gap, at the zone-boundary point k = (0, 0, 0.5), is weak: its Kane energy 2|p|²/m is 0.80 eV, as a mean over polarisations. The first transition at that point whose mean Kane energy is 1 eV or more lies 0.56 eV higher.", "Some polarisation reaches 1 per μm at 1.93 eV, and at 3.23 eV all of them do, a spread of 1.30 eV. The first polarisation lies nearly perpendicular to the ac plane and the last at 27° from c, 71° apart.", "Up to 9 eV, the mean ε₂, smoothed by 0.1 eV, has 6 peaks, of which the lowest in energy and the most prominent are 2.4 at 2.2 eV, 3.3 at 2.7 eV, 2.0 at 5.6 eV and 2.0 at 6.9 eV.", "Light of 589 nm lies above the direct gap, so the index there is the real part of a complex one, which we haven't tested and which can change fast with the wavelength. The mean index doesn't rise from 656 nm to 486, where it is 2.34 and 2.22, so it has no Abbe number.", "The mean indices, the absorption, its onsets and the efficiency are from n and k averaged over the three principal polarisations, whose permittivities are the eigenvalues of the complex tensor. The electronic permittivity is the mean of those eigenvalues in the static limit, and so needn't be the mean index squared. At 589 nm the three polarisations have indices of 1.73, 2.42 and 2.97, and coefficients 4πk/λ of 0.27, 2.6 and 23 per μm. The principal polarisations aren't all linear here, so their indices differ from those of linear ones, which give the birefringence. The onsets that are given for single polarisations are for linear ones, which needn't be these. Where the polarisations differ much, a real film or powder can be far from their mean, depending on its grains' size and orientation.", "Sunlight (AM1.5G) offers 16.3 mA/cm² above the band gap of 1.93 eV, of which a film 500 nm thick on a mirror, with no reflection at its front, absorbs 16.2. With only the radiative loss of a perfect absorber with that gap, a film's efficiency would be 24.3%.", "The remaining notes are on the crystal's structure and ground state.", "In our tests on crystals of molecules, so narrow a gap in r²SCAN+rVV10 was typically 25 to 40% narrower than HSE06's, which may itself be too narrow."]}, "run_times": {"this_property": ["HSE06 single point with band energies (36 atoms, 32 k-points, bands at 1 k-point): 45 s on 32 vCPUs (Intel Xeon).", "r²SCAN+rVV10 single point with independent-particle optics (36 atoms, 48 k-points, 194 bands, k·p interpolation between the k-points): 29 s on 16 vCPUs (AMD EPYC).", "r²SCAN+rVV10 single point with independent-particle optics (36 atoms, 48 k-points, 1 k-point for the optics, 45 empty bands): 17 s on 16 vCPUs (AMD EPYC).", "Together these used 36 vCPU-minutes."]}}